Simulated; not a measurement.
{"formula": "K2NaBiCl6", "space_group": "P2_1/c", "property": "relaxed structure and formation energy", "method": {"name": "r²SCAN+rVV10", "program": "dft"}, "notes": ["A learned potential took the relaxation's first steps, and DFT finished it. No distortion of lower symmetry was looked for, except any that an order of spins or orbitals brings, so the crystal may be unstable against one.", "The values with spin–orbit coupling rest on a further run, with no atom moved. All the others leave it out. In our tests on four compounds of Pb, formation energies lay 0.12 eV per atom below measured enthalpies on average without the coupling, and 0.03 below with it.", "The hull is built from a list of measured and predicted phases of these elements, in the same method. Most of those were relaxed by a learned potential and then loosely by DFT, which in a few left the potential's cell as it was.", "Without spin–orbit coupling, which lowers free atoms of Tl, Pb, Bi and Po, the cohesive energy is too high.", "A label such as Cl1 counts that element's sites, in the structure's order.", "The formation energy is relative to bcc K, bcc Na, rhombohedral Bi and Cl₂ molecules.", "Without spin–orbit coupling, the gap in r²SCAN+rVV10 of a compound of Pb, Bi or Po can be far wider than the real one, as it is in PbTe and Bi₂Te₃.", "With spin–orbit coupling a gap in r²SCAN+rVV10 is usually too narrow, so it needn't be nearer the real one than the gap without."], "structure": {"cell": {"a": 7.114, "b": 7.646, "c": 12.453, "beta": 123.91}, "sites": [["K", "4e", 0.2176, 0.0838, 0.7482], ["Na", "2a", 0, 0, 0], ["Bi", "2d", 0.5, 0, 0.5], ["Cl", "4e", 0.1337, 0.1897, 0.4452], ["Cl", "4e", 0.2608, 0.6983, 0.4437], ["Cl", "4e", 0.3638, 0.0319, 0.2501]], "relaxed_in": "r²SCAN+rVV10", "before_relaxation": {"source": "a calculated one from the Open Quantum Materials Database", "space_group": "P2_1/c", "cell": {"a": 7.299, "b": 7.667, "c": 12.771, "beta": 124.62}, "sites": [["K", "4e", 0.2276, 0.0768, 0.7503], ["Na", "2a", 0, 0, 0], ["Bi", "2d", 0.5, 0, 0.5], ["Cl", "4e", 0.1377, 0.1911, 0.4432], ["Cl", "4e", 0.2633, 0.6986, 0.4475], ["Cl", "4e", 0.3599, 0.0288, 0.2522]]}}, "values": {"formation_energy_eV_per_atom": -1.88, "energy_above_hull_meV_per_atom": 18, "cohesive_energy_eV_per_atom": 3.22, "band_gap_eV": 4.44, "gap_is_direct": false, "least_direct_gap_eV": 4.5, "density_g_per_cm3": 3.09, "volume_Å3_per_atom": 28.11, "magnetic_order": "none", "formation_energy_with_spin_orbit_eV_per_atom": -1.835, "band_gap_with_spin_orbit_eV": 3.39, "least_direct_gap_with_spin_orbit_eV": 3.4, "dimensions_of_bonding": 3, "is_polar": false, "nearest_neighbours_Å": {"Bi–Cl": 2.71, "Na–Cl": 2.73, "K–Cl": 3.1}, "neighbours": {"K": "8 Cl at 3.10 to 3.66 Å [1 more Cl at 4.24 Å]", "Na": "6 Cl (2 at 2.73, 2 at 2.77 and 2 at 2.78 Å) [NaCl₆ octahedron]", "Bi": "6 Cl (2 at 2.71 and 4 at 2.72 Å) [BiCl₆ octahedron]", "Cl1": "1 Bi at 2.72 Å, 1 Na at 2.78 Å and 3 K (1 at 3.12, 1 at 3.32 and 1 at 3.57 Å)", "Cl2": "1 Bi at 2.72 Å, 1 Na at 2.77 Å and 3 K (1 at 3.14, 1 at 3.32 and 1 at 3.66 Å)", "Cl3": "1 Bi at 2.71 Å, 1 Na at 2.73 Å and 2 K at 3.10 and 3.11 Å"}, "lowest_mixture_of_other_formulas": [{"formula": "K2BiCl5", "space_group": "Pnma", "share_of_atoms": 0.8, "formation_energy_eV_per_atom": -1.835, "structure_is_from": "Alexandria"}, {"formula": "NaCl", "space_group": "Fm-3m", "share_of_atoms": 0.2, "formation_energy_eV_per_atom": -2.147, "structure_is_from": "the Materials Project"}], "energy_above_that_mixture_meV_per_atom": 18}, "notes_on_the_results": {"notes": ["Through its 6 Cl, Na shares corners with 6 Bi. Through its 6 Cl, Bi shares corners with 6 Na. That count leaves out K.", "Learned potentials relaxed some other structures of this formula and put them higher, and DFT didn't calculate them. The nearest is in space group Fm-3m, and is estimated to lie about 65 meV per atom higher.", "The relaxed crystal is itself among the listed phases, one from OQMD.", "No moments survive from a start with parallel spins.", "The band gap is indirect, from the zone-boundary point k = (0, 0.5, 0.5) to the zone-boundary point k = (0.5, 0, 0). The least direct gap lies at the zone-boundary point k = (0.5, 0, 0). Here k is in the reciprocal axes of the conventional cell."], "on_the_method": {"known_error": "On compounds with a large volume per atom in our tests, it missed measured formation enthalpies by 0.06 eV per atom and volumes by 1.7% on average. Its competing phases and elements may have used any of our builds. Put on one zero, their energies agreed within 0.13 meV per atom in nine of ten, but about one magnetic run in fifty ended in another state."}}, "run_times": {"relaxation_and_ground_state": ["The learned potential PET-MAD, first guess at the structure, which DFT may not use (20 atoms): 18 s on 4 vCPUs (Intel Xeon).", "r²SCAN+rVV10 single point, 2 runs (20 atoms): 8 s (72 k-points) and 11 s (24 k-points, spin-polarised) on 16 vCPUs (Intel Xeon).", "r²SCAN+rVV10 single point (20 atoms, 12 k-points): 17 s on 4 vCPUs (Intel Xeon).", "r²SCAN+rVV10 relaxation (20 atoms, 24 k-points, 5 steps): 9 s on 16 vCPUs (Intel Xeon).", "r²SCAN+rVV10 single point with band energies, 3 runs (20 atoms, 24 k-points): from 12 s (bands at 20 k-points) to 14 s (bands at 45 k-points) on 16 vCPUs (Intel Xeon), summing to 39 s.", "r²SCAN+rVV10+SOC single point with band energies, 2 runs (20 atoms, 12 k-points): 15 s (with a search for the band edges over many further k-points) and 18 s (bands at 12 k-points) on 16 vCPUs (Intel Xeon).", "Together these used 29 vCPU-minutes."]}}